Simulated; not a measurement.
{"formula": "K2U2ZrS6", "space_group": "C2/m", "property": "Bader charges", "method": {"name": "r²SCAN+rVV10, with Bader's analysis of the density", "program": "our DFT code", "known_error": "In our tests on over 100 crystals, our DFT code's and VASP's mean charges of an element differed by 0.01 e in the median, and by about 0.3 e at most, in perchlorates, where our DFT code's match a calculation with all the electrons."}, "notes": ["A Bader charge is not an oxidation state: in a salt it's usually smaller, and in an alloy it also counts how the atoms share the space.", "Our own script averages the atoms' charges, and gives any maximum of the density on a bond between two like atoms of a non-metal or metalloid to those atoms.", "Electrons between the atoms, as in an electride, count as an atom's unless the density has a maximum there.", "The values leave out spin–orbit coupling.", "The remaining notes are on the crystal's structure and ground state.", "A partly filled 5f shell has several states in r²SCAN, and a calculation can end in one that is up to 0.1 eV per atom above the lowest, with another gap and another ranking of the magnetic orders.", "The ground state's moments on uranium are the spins alone, without the orbital moments that spin–orbit coupling brings. The real moments on uranium, and their order, may be quite different, or they may vanish.", "r²SCAN puts the filled 5f levels of uranium too high and the empty ones too low, which can close a gap, and then makes its magnetic order unreliable.", "r²SCAN+rVV10 can give a metal moments that are too large, or that the real one lacks, and can choose the wrong order."], "caution": "The crystal's structure or ground state is in some doubt; see the notes after the results.", "structure": {"cell": {"a": 6.875, "b": 11.767, "c": 7.775, "beta": 107.18}, "sites": [["K", "4g", 0, 0.1696, 0], ["U", "4h", 0, 0.3343, 0.5], ["Zr", "2c", 0, 0, 0.5], ["S", "4i", 0.2448, 0, 0.2993], ["S", "8j", 0.2256, 0.1583, 0.7006]], "relaxed_in": "r²SCAN+rVV10", "starting_structure": "a calculated one from the Alexandria database"}, "values": {"mean_charges_e": {"K": 0.82, "U": 1.96, "Zr": 2.09, "S": -1.27}, "mean_basin_volumes_Å3": {"K": 21.6, "U": 20.7, "Zr": 13.3, "S": 32.5}}, "ground_state": {"method": "r²SCAN+rVV10", "program": "our DFT code", "energy_above_hull_meV_per_atom": 31, "magnetic_order": "ferromagnetic", "kind_of_order_is_decided_in_this_method": false}, "notes_on_the_results": {"notes": ["The basins leave out 2% of the cell, where the density is under 0.001 electrons per bohr³.", "The remaining notes are on the crystal's structure and ground state.", "The magnetic order is undecided, since an order that lay near or below parallel spins in rougher runs has no final run on this structure.", "The ground state's bands, in r²SCAN+rVV10, touch or overlap only slightly, and that functional can close a real gap."]}, "run_times": {"this_property": ["Our DFT code, r²SCAN+rVV10 single point with Bader charges, with its SCF unconverged (22 atoms, 180 k-points, spin-polarised): 23 min on 16 vCPUs (Intel Xeon).", "Our DFT code, r²SCAN+rVV10 single point with Bader charges (22 atoms, 180 k-points, spin-polarised): 28 min on 32 vCPUs (Intel Xeon).", "Together these used 21 vCPU-hours."]}}